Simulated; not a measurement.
{"formula": "Rb4H2BrCl", "space_group": "P2/m", "property": "spin–orbit splittings at the band edges", "method": {"name": "r²SCAN with spin–orbit coupling", "program": "dft", "known_error": "In our tests on 11 semiconductors with no atom heavier than tellurium, r²SCAN's split-off energies were typically 5% under the measured ones (in Carrier and Wei, arXiv:cond-mat/0403409), while its gaps are usually too narrow, and its spin splittings have had only one test against measurement (Sakano et al., arXiv:1205.3005)."}, "notes": ["The bands, and so the gap, were made self-consistent with spin–orbit coupling, with no atom moved.", "The crystal has an inversion, which with time reversal keeps every level twofold, so no band's spins are split.", "Coordinates of k are in the reciprocal axes of the conventional cell.", "The remaining notes are on the crystal's structure and ground state.", "The gap in r²SCAN+rVV10 is typically 20 to 30% too narrow, by our tests."], "values": {"r²SCAN_gap_without_the_coupling_eV": 3.82, "r²SCAN_gap_with_the_coupling_eV": 3.82, "valence_top_at": "zone-boundary point k = (0.5, 0.5, 0)", "conduction_bottom_at": "zone-boundary point k = (0, 0, 0.5)", "valence_spin_splitting_meV": 0, "valence_spin_splitting_coefficient_α_eV_Å": 0, "conduction_spin_splitting_meV": 0, "conduction_spin_splitting_coefficient_α_eV_Å": 0}, "structure": {"cell": {"a": 7.763, "b": 4.481, "c": 7.831, "beta": 109.3}, "sites": [["Rb", "2m", 0.2672, 0, 0.7812], ["Rb", "2n", 0.248, 0.5, 0.2242], ["H", "1a", 0, 0, 0], ["H", "1e", 0.5, 0.5, 0], ["Br", "1f", 0, 0.5, 0.5], ["Cl", "1g", 0.5, 0, 0.5]], "relaxed_in": "r²SCAN+rVV10", "starting_structure": "a calculated one from the Alexandria database"}, "ground_state": {"method": "r²SCAN+rVV10", "program": "dft", "energy_above_hull_meV_per_atom": 20, "magnetic_order": "none"}, "notes_on_the_results": {"notes": ["Without the coupling, neither edge is a threefold level that lies clear of the other bands, so no split-off energy is given."]}, "run_times": {"this_property": ["r²SCAN single point, 2 runs (8 atoms): 7 s (36 k-points) and 14 s (144 k-points) on 4 vCPUs (Intel Xeon).", "r²SCAN single point with band energies, 2 runs (8 atoms, 36 k-points): 9 s (bands at 20 k-points) and 15 s (bands at 96 k-points) on 4 vCPUs (Intel Xeon).", "r²SCAN+SOC single point with band energies (8 atoms, 36 k-points, with a search for the band edges over many further k-points): 5 s on 16 vCPUs (Intel Xeon).", "Together these used 4.3 vCPU-minutes."]}}